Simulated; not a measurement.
{"formula": "Sr4N2BrCl", "space_group": "P2/m", "property": "relaxed structure and formation energy", "method": {"name": "r²SCAN", "program": "dft", "known_error": "On compounds other than oxides and halides in our tests, it missed measured formation enthalpies by 0.06 eV per atom and volumes by 1.6% on average. Its competing phases and elements may have used any of our builds. Put on one zero, their energies agreed within 0.13 meV per atom in nine of ten, but about one magnetic run in fifty ended in another state."}, "notes": ["A learned potential took the relaxation's first steps, and DFT finished it. No distortion of lower symmetry was looked for, except any that an order of spins or orbitals brings, so the crystal may be unstable against one.", "The hull is built from a list of measured and predicted phases of these elements, in the same method. Most of those were relaxed by a learned potential and then loosely by DFT, which in a few left the potential's cell as it was.", "A label such as Sr1 counts that element's sites, in the structure's order.", "The relaxed crystal is itself among the listed phases, one from the Materials Project.", "The gap in r²SCAN is typically 20 to 30% too narrow, by our tests."], "caution": "Some of these results are doubtful; see the notes after them.", "values": {"formation_energy_eV_per_atom": -1.595, "energy_above_hull_meV_per_atom": 4, "cohesive_energy_eV_per_atom": 4.02, "band_gap_eV": 2.22, "gap_is_direct": true, "least_direct_gap_eV": 2.22, "density_g_per_cm3": 4.31, "volume_Å3_per_atom": 23.81, "magnetic_order": "none", "dimensions_of_bonding": 3, "is_polar": false, "nearest_neighbours_Å": {"Sr–N": 2.61, "Sr–Cl": 3.18, "Sr–Br": 3.2}, "neighbours": {"Sr1": "3 N (2 at 2.61 and 1 at 2.63 Å), 1 Cl at 3.19 Å and 2 Br at 3.20 Å [SrN₃ClBr₂ octahedron, angles 75 to 97°]", "Sr2": "3 N (1 at 2.62 and 2 at 2.63 Å), 2 Cl at 3.18 Å and 1 Br at 3.20 Å [SrN₃Cl₂Br octahedron, angles 76 to 96°]", "N1": "6 Sr at 2.63 Å", "N2": "6 Sr (4 at 2.61 and 2 at 2.62 Å)", "Br": "6 Sr at 3.20 Å", "Cl": "6 Sr (4 at 3.18 and 2 at 3.19 Å)"}, "shortest_distances_of_other_pairs_Å": {"Sr–Sr": 3.47}, "lowest_mixture_of_other_formulas": [{"formula": "Sr10N5Br4Cl", "space_group": "R-3m", "share_of_atoms": 0.625, "formation_energy_eV_per_atom": -1.551, "structure_is_by_analogy": true}, {"formula": "Sr2NCl", "space_group": "R-3m", "share_of_atoms": 0.375, "formation_energy_eV_per_atom": -1.68, "structure_is_from": "the Materials Project"}], "energy_above_that_mixture_meV_per_atom": 4}, "structure": {"cell": {"a": 6.772, "b": 3.912, "c": 7.537, "beta": 107.48}, "sites": [["Sr", "2m", 0.2733, 0, 0.8153], ["Sr", "2n", 0.231, 0.5, 0.187], ["N", "1a", 0, 0, 0], ["N", "1e", 0.5, 0.5, 0], ["Br", "1f", 0, 0.5, 0.5], ["Cl", "1g", 0.5, 0, 0.5]], "relaxed_in": "r²SCAN", "before_relaxation": {"source": "a calculated one from the Materials Project", "space_group": "P2/m", "cell": {"a": 6.82, "b": 3.938, "c": 7.611, "beta": 107.39}, "sites": [["Sr", "2m", 0.2739, 0, 0.8157], ["Sr", "2n", 0.2308, 0.5, 0.1863], ["N", "1a", 0, 0, 0], ["N", "1e", 0.5, 0.5, 0], ["Br", "1f", 0, 0.5, 0.5], ["Cl", "1g", 0.5, 0, 0.5]]}}, "notes_on_the_results": {"notes": ["Through its 3 N, 2 Br and 1 Cl, Sr1 shares edges with 12 Sr, and corners with 6 Sr (Sr–N/Cl/Br–Sr 180°). Through its 3 N, 1 Br and 2 Cl, Sr2 shares edges with 12 Sr, and corners with 6 Sr (Sr–N/Cl/Br–Sr 180°).", "The formation energy is relative to fcc Sr (ferromagnetic in r²SCAN, unlike the real metal; the moments lower that metal by about 8 meV per Sr atom), N₂ molecules, solid Br₂ and Cl₂ molecules.", "Another structure of this formula, one from the Materials Project in space group R-3m, lies 4 meV per atom below the crystal, which counts as a tie, and has nearly the same volume.", "No moments survive from a start with parallel spins.", "The band gap is direct, at the zone-boundary point k = (0.5, 0.5, −0.5). Here k is in the reciprocal axes of the conventional cell."]}, "run_times": {"relaxation_and_ground_state": ["The learned potential PET-MAD, first guess at the structure, which DFT may not use (8 atoms): 14 s on 4 vCPUs (AMD EPYC).", "r²SCAN single point, 2 runs (8 atoms): 15 s (50 k-points, spin-polarised) and 17 s (210 k-points) on 4 vCPUs (Intel Xeon).", "r²SCAN relaxation (8 atoms, 50 k-points, 5 steps): 17 s on 4 vCPUs (Intel Xeon).", "r²SCAN single point with band energies, 2 runs (8 atoms, 50 k-points): 6 s (bands at 10 k-points) and 13 s (bands at 116 k-points) on 4 vCPUs (Intel Xeon).", "Together these used 5.5 vCPU-minutes."]}}